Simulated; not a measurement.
{"property": "segregation of a dopant, solute or vacancy to a planar fault", "host": "Pt", "host_structure": "fcc", "fault": "intrinsic stacking fault on (1 1 1)", "guest": "Mg on a site of Pt", "series": ["Guests on sites of Pt at the intrinsic stacking fault on (1 1 1) in fcc Pt"], "definition": "A segregation energy is that of the cell with the guest at a site, less that with it at the reference, 12.6 Å from the fault's middle. A negative one means that the fault binds the guest.", "method": "r²SCAN, with plane waves and PAW, in a fixed periodic cell of 132 sites, in which the faults lie 25 Å apart and the guest 9.7 Å from its images. The learned potential PET-MAD, which knows no charge, relaxed 15 starts, with the guest or its neighbours pushed off each site. r²SCAN relaxed every atom, from each ideal site, keeping each start's symmetry. The plane waves faded out smoothly about a cutoff of 570 eV, with Gaussian smearing of 0.2 eV, and energies are taken to zero width. It was relaxed on 4×4×1 k-points, and its energy is on 7×7×2. The DFT code's search for lower electronic states ran on each final structure, on the coarser mesh, and included magnetic ones. PBEsol and RPBE repeated the main sites as single points on r²SCAN's structures, at 330 and 330 eV. The structures were scaled by 0.994 for PBEsol and 1.013 for RPBE, which brings the pure host to that functional's own volume. There is no spin–orbit coupling, and no vibration or temperature. Neighbours are listed out to 3.40 Å, or to 1.22 times the nearest one's distance if that is more.", "known_errors": "No segregation energy has been checked directly. The changes that they imply in an intrinsic fault's energy missed their check against four measured alloys of Cu and Ag, with 5 to 10% of solute: all fell, as measured, but the median error was 75% (8 mJ/m²), and the three of Cu fell too far. Wider or longer cells, or denser k-meshes, moved the energies of ten substitutional solutes in nonmagnetic elemental metals by 0.005 eV (5%) on average, and at most by 0.02. Larger cells weren't tried in compounds. A search with three times the starts and no symmetry changed one of 13 cases drawn at random, none of them an interstitial, by over 0.01 eV. That was Ni in TiN, by 0.06, which can leave its site in several directions. A metal's expansion is an estimate, corrected by the finer mesh's stress and a guessed stiffness, and can differ by 0.05 Å from its relaxed structure's.", "segregation_energy_on_the_site_nearest_the_fault's_middle_eV": {"r2SCAN": -0.016, "PBEsol": -0.042, "RPBE": -0.035}, "agreement": "The methods agree on the sign. They span 0.026, or 84% of their mean size.", "lowest_site_near_the_fault": {"height_ang": -3.46, "segregation_energy_eV": {"r2SCAN": -0.073, "PBEsol": -0.072, "RPBE": -0.066}}, "sites": [{"height_ang": -1.17, "segregation_energy_eV": {"r2SCAN": -0.016, "PBEsol": -0.042, "RPBE": -0.035}, "r2SCAN": {"without_the_guest": {"stacking": "hexagonal", "neighbours_ang": "6 Pt at 2.787, 3 Pt at 2.806, 3 Pt at 2.832", "bader_charge_e": -0.01}, "neighbours_ang": "6 Pt at 2.769, 3 Pt at 2.782, 3 Pt at 2.796", "move_off_the_site_ang": 0.05, "bader_charge_e": 1.66, "segregation_on_the_coarser_mesh_eV": -0.009}}, {"height_ang": -3.46, "segregation_energy_eV": {"r2SCAN": -0.073, "PBEsol": -0.072, "RPBE": -0.066}, "r2SCAN": {"without_the_guest": {"stacking": "cubic", "neighbours_ang": "3 Pt at 2.781, 6 Pt at 2.787, 3 Pt at 2.806", "bader_charge_e": 0.01}, "neighbours_ang": "9 Pt at 2.763, 3 Pt at 2.781", "move_off_the_site_ang": 0.06, "bader_charge_e": 1.66, "segregation_on_the_coarser_mesh_eV": -0.083}}, {"height_ang": -5.73, "segregation_energy_eV": {"r2SCAN": -0.027}, "r2SCAN": {"without_the_guest": {"stacking": "cubic", "neighbours_ang": "6 Pt at 2.783, 6 Pt at 2.787", "bader_charge_e": 0.0}, "neighbours_ang": "3 Pt at 2.750, 3 Pt at 2.756, 6 Pt at 2.762", "move_off_the_site_ang": 0.0, "bader_charge_e": 1.66, "segregation_on_the_coarser_mesh_eV": -0.053}}, {"height_ang": -10.28, "segregation_energy_eV": {"r2SCAN": 0.002}, "r2SCAN": {"without_the_guest": {"stacking": "cubic", "neighbours_ang": "12 Pt at 2.787", "bader_charge_e": 0.0}, "neighbours_ang": "12 Pt at 2.761", "move_off_the_site_ang": 0.0, "bader_charge_e": 1.66, "segregation_on_the_coarser_mesh_eV": -0.002}}, {"height_ang": -12.56, "role": "the reference", "stands_at_eV": 0.0, "r2SCAN": {"without_the_guest": {"stacking": "cubic", "neighbours_ang": "12 Pt at 2.787", "bader_charge_e": 0.0}, "neighbours_ang": "12 Pt at 2.761", "move_off_the_site_ang": 0.0, "bader_charge_e": 1.66}}], "change_in_the_fault's_energy_for_each_percent_of_those_sites_mJ_per_m2": {"about": "It's an estimate for dilute guests spread at random, with no segregation. One part sums the energies on the 6 atomic planes of Pt nearest the fault, and is uncertain by about 0.7, from the reference alone. The other is from the fault's own stress, as each per cent changes the lattice by −0.013%, taken as alike along all axes.", "r2SCAN": -6.1, "its_parts": {"from_the_sites": -5.6, "from_the_lattice": -0.5}}, "relaxation_volume_at_the_reference_from_the_cell's_pressure_r2SCAN_ang3": -0.6, "clean_fault_r2SCAN": {"energy_mJ_per_m2": 336, "expansion_along_the_normal_ang": 0.08, "volume_for_each_site_ang3": 15.36}, "perfect_crystal_r2SCAN": {"space_group": "Fm-3m (225)", "unstrained_cell_to_which_the_indices_refer": {"a_ang": 3.942, "b_ang": 3.942, "c_ang": 3.942, "alpha": 90.0, "beta": 90.0, "gamma": 90.0}, "bulk_modulus_at_fixed_shape_and_sites_GPa": 271}, "structures_r2SCAN": {"about": "The atoms are those nearest the guest, in Å from it, with z along the fault's normal.", "cell_ang": [[8.361, -4.827, 0.0], [0.0, 9.655, 0.0], [0.0, 0.0, 25.116]], "at_a_height_of_-1.17_ang": ["Mg 0.000 0.000 0.000", "Pt 1.379 2.401 -0.045", "Pt 2.768 -0.006 -0.045", "Pt -1.390 -2.394 -0.045", "Pt 1.390 -2.394 -0.045", "Pt -2.768 -0.006 -0.045", "Pt -1.379 2.401 -0.045", "Pt 1.407 0.812 2.258", "Pt 0.000 -1.624 2.258", "Pt -1.407 0.812 2.258", "Pt 1.379 0.796 -2.298", "Pt 0.000 -1.593 -2.298", "Pt -1.379 0.796 -2.298", "Pt -2.786 -1.608 2.275", "Pt 2.786 -1.608 2.275", "Pt 0.000 3.217 2.275", "Pt -2.800 -1.616 -2.339", "Pt 2.800 -1.616 -2.339", "Pt 0.000 3.233 -2.339", "Pt 0.000 0.000 4.553", "Pt 4.174 2.410 -0.055", "Pt 0.000 -4.819 -0.055", "Pt -4.174 2.410 -0.055", "Pt 1.397 -4.023 2.273", "Pt -2.786 3.221 2.273", "Pt 2.770 3.211 -2.349", "Pt 4.166 0.794 -2.349", "Pt -1.396 -4.005 -2.349", "Pt 1.396 -4.005 -2.349", "Pt -4.166 0.794 -2.349"], "at_the_reference": ["Mg 0.000 0.000 0.000", "Pt 1.381 0.798 -2.252", "Pt -1.381 -0.798 2.252", "Pt 1.381 -0.798 2.252", "Pt 0.000 -1.595 -2.252", "Pt 0.000 1.595 2.252", "Pt -1.381 0.798 -2.252", "Pt 1.382 2.393 0.000", "Pt 2.763 0.000 0.000", "Pt -1.382 -2.393 0.000", "Pt 1.382 -2.393 0.000", "Pt -2.763 0.000 0.000", "Pt -1.382 2.393 0.000", "Pt 2.797 1.615 2.270", "Pt -2.797 -1.615 -2.270", "Pt 0.000 -3.230 2.270", "Pt 2.797 -1.615 -2.270", "Pt -2.797 1.615 2.270", "Pt 0.000 3.230 -2.270", "Pt 1.393 0.804 4.532", "Pt -1.393 -0.804 -4.532", "Pt 0.000 -1.609 4.532", "Pt 1.393 -0.804 -4.532", "Pt -1.393 0.804 4.532", "Pt 0.000 1.609 -4.532", "Pt -4.167 -0.794 2.271", "Pt 2.771 3.212 -2.271", "Pt -2.771 -3.212 2.271", "Pt 4.167 0.794 -2.271", "Pt -1.396 -4.006 -2.271"]}, "run_times": ["r²SCAN relaxation of the perfect crystal, in the DFT code (1 atoms): 16 s on 8 vCPUs (AMD EPYC).", "r²SCAN relaxation of a fault, with single points of it and of the perfect crystal, in the DFT code (11 atoms): 445 s on 16 vCPUs (AMD EPYC).", "a search of a guest's sites and forms on the learned potential PET-MAD (132 atoms): 54 s on 16 vCPUs (Intel Xeon).", "r²SCAN runs of the wide cell without a guest, in the DFT code, 2 runs (132 atoms): 149 to 540 s each on 16 vCPUs (AMD EPYC, Intel Xeon 6975P-C).", "r²SCAN relaxation and single point of a guest at one site, in the DFT code, 5 runs (132 atoms): 2,184 to 5,757 s each on 16 vCPUs (AMD EPYC, AMD EPYC 9755, Intel Xeon, Intel Xeon Platinum 8488C).", "PBEsol search for the perfect crystal's volume, in the DFT code (1 atoms): 5 s on 8 vCPUs (AMD EPYC).", "PBEsol single points on r²SCAN's structures, in the DFT code, 3 runs (132 atoms): 345 to 744 s each on 16 vCPUs (AMD EPYC 9755, Intel Xeon 6975P-C).", "RPBE search for the perfect crystal's volume, in the DFT code (1 atoms): 5 s on 8 vCPUs (AMD EPYC).", "RPBE single points on r²SCAN's structures, in the DFT code, 3 runs (132 atoms): 400 to 923 s each on 16 vCPUs (AMD EPYC 9755, Intel Xeon 6975P-C)."]}